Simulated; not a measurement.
{"formula": "BaTiO3", "space_group": "P4mm", "property": "a dopant's or impurity's charge states, levels and formation energy", "of": {"defect": "interstitial F"}, "series": ["Guests between the atoms in BaTiO3 (P4mm)", "F between the atoms in different crystals"], "results": {"r²SCAN": {"method": {"name": "r²SCAN supercell at one k-point, searched from several starting structures in PBEsol, corrected for its size, and set against HSE06's band edges, with the energies of the states that are stable or nearly so from a larger supercell of 130 atoms", "program": "VASP 6.6.1 for the supercells and the alignment of the band edges, and our DFT code for the host's permittivities, gap in HSE06 and competing phases, with our own scripts for the search, the relaxations and the size correction", "known_error": "As it's run here, against 10 measured levels of interstitials (all in Si or Ge), this method was 0.08 eV off on average, or 7% of the gap (18% at worst), where guessing mid-gap is 27% off. Any that it didn't find in the gap (2) count as at its edge. That passed our mark. The tests of the method as it's run here weren't blind: the calculation, and our rules for which values count, were refined after results on those cases had been seen, though nothing was fitted to them. Formation energies were checked only for 8 interstitial 3d metals in Si, and were 0.43 eV (16%) from measured ones on average, and mostly too low.", "formation_energies": "They are VASP's, all lowered by 0.17 eV, which is our DFT code's difference from it on single points at a charge of +1, each with its own elements. That is because VASP's PAW files here are lighter."}, "values": {"host_band_gap_in_HSE06_eV": 3.31, "stable_charges": [2, 1, -1], "transition_levels": [{"charges": "+2/+1", "above_valence_band_eV": 0.73, "below_conduction_band_eV": 2.57}, {"charges": "+1/-1", "above_valence_band_eV": 2.35, "below_conduction_band_eV": 0.96}], "formation_energy_with_fermi_level_at_valence_band_top_eV": {"+2": 0.38, "+1": 1.11, "0": 4.07, "-1": 5.82}, "formation_energy_with_fermi_level_in_mid_gap_eV": 2.76, "growth_for_these_energies": {"favours_the_defect": "most", "chemical_potentials_from_elements_at_0_K_eV": {"F": -3.38}, "in_equilibrium_with": ["O₂ gas at 1000 K and 1 bar", "solid Ba₄Ti₁₃O₃₀ from the Materials Project", "solid BaF₂ from the Materials Project"]}, "unpaired_electrons": {"+2": 1, "+1": 0, "-1": 0}}, "bader_charges": {"method": "Bader's partition of r²SCAN's density in our DFT code, on VASP's structures and spins, in units of e. They are usually much smaller than formal charges.", "by_the_cell's_charge": {"+2": {"guest": -0.81, "nearest_neighbours": [{"element": "Ba", "count": 2, "mean_charge": 1.6, "in_the_perfect_crystal": 1.57}, {"element": "Ti", "count": 2, "mean_charge": 2.29, "in_the_perfect_crystal": 2.3}, {"element": "O", "count": 1, "mean_charge": -0.46, "in_the_perfect_crystal": -1.3}]}, "+1": {"guest": -0.82, "nearest_neighbours": [{"element": "Ba", "count": 4, "mean_charge": 1.59, "in_the_perfect_crystal": 1.57}, {"element": "Ti", "count": 2, "mean_charge": 2.29, "in_the_perfect_crystal": 2.3}, {"element": "O", "count": 1, "mean_charge": -0.65, "in_the_perfect_crystal": -1.27}]}, "−1": {"guest": -0.77, "nearest_neighbours": [{"element": "Ba", "count": 2, "mean_charge": 1.58, "in_the_perfect_crystal": 1.57}, {"element": "Ti", "count": 1, "mean_charge": 2.31, "in_the_perfect_crystal": 2.3}, {"element": "O", "count": 2, "mean_charge": -1.14, "in_the_perfect_crystal": -1.29}]}}}, "second_code": {"method": "Our DFT code repeated the stable states in r²SCAN as single points on VASP's structures and spins, with its own PAW files and its own energies of the elements. It then searched each for a lower electronic state, with the spin free and the atoms held. The structures, the band edges, any change in a larger supercell and any hydrogen-like estimate are taken from the first calculation, so those aren't checked.", "levels_above_valence_band": {"(+2/+1)": {"VASP_eV": 0.73, "dft_eV": 0.79, "difference_as_percent_of_the_gap": 1.7}, "(+1/−1)": {"VASP_eV": 2.35, "dft_eV": 2.31, "difference_as_percent_of_the_gap": -1.2}}, "formation_energy_from_the_elements_in_mid_gap": {"dft_eV": -0.62, "difference_as_percent": -38.7}, "search_by_charge": {"+2": "It found no state more than 0.05 eV lower.", "+1": "It found no state more than 0.05 eV lower.", "−1": "It found no state more than 0.05 eV lower."}}, "g0w0": {"method": "Our DFT code ran G₀W₀ from r²SCAN, without spin–orbit coupling, on the host's own cell, with a k-mesh of 4×4×4, and on the defect's closed shells, with the supercell's 60 sites and one k-point. A closed shell's quasiparticle gives the level with the atoms held, and our own code corrects that for the cell's size, taking its charge as a point. VASP's energy of the relaxation that follows is added where an electron leaves, and subtracted where one arrives. A level that takes several electrons at once is the mean of its steps. These levels weren't converged in the cell's size or checked against measurements, and a d or f level can depend strongly on the functional from which G₀W₀ starts.", "host's_gap_eV": 3.32, "levels": {"(+2/+1)": {"r²SCAN's_level_as_percent_of_HSE06's_gap": 22, "no_value_in_G₀W₀": "Some of the charge went to a band."}}}}, "HSE06": {"method": {"name": "HSE06 supercell at one k-point, with the atoms relaxed from where r²SCAN left them after a search in PBEsol, and corrected for its size, with r²SCAN's changes of energy in a larger supercell of 130 atoms", "program": "Our DFT code, after the semilocal runs in VASP 6.6.1, with our own scripts for the search, the relaxations and the size correction", "known_error": "As it's run here, against 9 measured levels of interstitials (all in Si or Ge), this method was 0.13 eV off on average, or 12% of the gap (28% at worst), where guessing mid-gap is 26% off. Any that it didn't find in the gap (2) count as at its edge. That missed our pass mark, since it lacked over a fifth of the levels. It gave no value for 1 more. The tests of the method as it's run here weren't blind: the calculation, and our rules for which values count, were refined after results on those cases had been seen, though nothing was fitted to them."}, "values": {"host_band_gap_eV": 3.35, "stable_charges": [2, 1, -1], "further_charges_may_be_stable": true, "transition_levels": [{"charges": "+2/+1", "above_valence_band_eV": 0.71, "below_conduction_band_eV": 2.64}, {"charges": "+1/-1", "above_valence_band_eV": 2.34, "below_conduction_band_eV": 1.01}]}}, "DD-RSH-CAM": {"method": {"name": "DD-RSH-CAM supercell at one k-point, with the atoms relaxed from where r²SCAN left them after a search in PBEsol, and corrected for its size, with r²SCAN's changes of energy in a larger supercell of 130 atoms", "program": "Our DFT code, after the semilocal runs in VASP 6.6.1, with our own scripts for the search, the relaxations and the size correction", "known_error": "As it's run here, against 9 measured levels of interstitials (all in Si or Ge), this method was 0.23 eV off on average, or 20% of the gap (54% at worst), and mostly too high, where guessing mid-gap is 26% off. Any that it didn't find in the gap (2) count as at its edge. That missed our pass mark, since it lacked over a fifth of the levels. It gave no value for 1 more. The tests of the method as it's run here weren't blind: the calculation, and our rules for which values count, were refined after results on those cases had been seen, though nothing was fitted to them."}, "values": {"host_band_gap_eV": 4.31, "stable_charges": [2, 1, -1], "further_charges_may_be_stable": true, "transition_levels": [{"charges": "+2/+1", "above_valence_band_eV": 1.31, "below_conduction_band_eV": 3.01}, {"charges": "+1/-1", "above_valence_band_eV": 2.9, "below_conduction_band_eV": 1.41}]}}}, "formation_energy_from_the_elements_in_mid_gap": {"about": "The guest comes from its element at 0 K, and any atom that it replaces returns to its own, so no compound limits their chemical potentials. The Fermi level is in the middle of HSE06's gap, and each method has its own lowest charge there. The elements have r²SCAN's structures and magnetic orders in each method, but for weak moments and moves worth under 0.05 eV, and any change that r²SCAN found in a larger supercell is added in each. Unless it's noted otherwise, the r²SCAN and rev-vdW-DF2 values are VASP's, shifted by our DFT code's difference from it on single points in r²SCAN. The HSE06 value comes from the same code and supercells as its levels, with no dispersion forces. The rev-vdW-DF2 value comes from single points in VASP on r²SCAN's structures and spins, at each charge within 0.5 eV of the lowest in r²SCAN. HSE06's and rev-vdW-DF2's formation energies haven't been checked against measurements.", "r²SCAN": {"program": "VASP, shifted towards our DFT code", "charge": 1, "energy_eV": -0.62}, "HSE06": {"program": "our DFT code", "charge": 1, "energy_eV": -0.63, "by_charge_with_fermi_level_at_valence_band_top_eV": {"+2": -3.01, "+1": -2.3, "−1": 2.37}}, "rev-vdW-DF2": {"program": "VASP, shifted towards our DFT code", "charge": 1, "energy_eV": -0.52}, "agreement": {"on_the_sign": "they agree", "spread_eV": 0.11, "spread_as_percent_of_the_mean_size": 19}}, "explaining_quantities": {"about": "These are for the first supercell, and the charges that came out stable, except those whose energy is only an estimate. Each functional relaxes from the last one's structure, and stops once it's predicted to gain under 8 meV more (16 in r²SCAN, after its first step), so distances may be a few hundredths of an Å off its own minimum, or still the last one's. One k-point can split bonds that should be equal, by as much as 6% for a soft centre in a narrow gap, and so a splitting of that size doesn't show a real distortion. A guest's move off its site may be false too. Orbitals are Kohn–Sham ones at the supercell's one k-point, which misses the band edges, and count from that functional's own valence-band top with no correction for the cell's charge, so they aren't transition levels. The nearest atoms needn't all be bonded.", "host_band_edges_on_r²SCAN's_structure_with_the_mean_potentials_aligned": {"r²SCAN": {"valence_band_top_eV": 0.0, "conduction_band_bottom_eV": 2.18}, "HSE06": {"valence_band_top_eV": -0.72, "conduction_band_bottom_eV": 2.58}}, "r²SCAN": {"moments_and_shares": "within VASP's atomic spheres", "by_charge": {"+2": {"nearest_atoms_Å": {"Ti": [2.1, 2.22], "O": [2.31, 2.69]}, "largest_move_of_a_host_atom_Å": 2.11, "the_cell's_moment_μB": 1, "moment_on_the_guest_μB": 0.0, "highest_filled_orbital": {"eV": -0.31, "percent_on_the_guest": 0}, "lowest_empty_orbital": {"eV": 0.29, "percent_on_the_guest": 0}}, "+1": {"nearest_atoms_Å": {"Ti": [2.12, 2.41], "O": [2.24, 2.64]}, "largest_move_of_a_host_atom_Å": 1.94, "the_cell's_moment_μB": 0, "highest_filled_orbital": {"eV": -0.09, "percent_on_the_guest": 0}, "lowest_empty_orbital": {"eV": 2.52, "percent_on_the_guest": 0}}, "-1": {"nearest_atoms_Å": {"Ti": [1.94], "O": [2.16, 2.16], "Ba": [2.39, 2.4]}, "largest_move_of_a_host_atom_Å": 0.7, "the_cell's_moment_μB": 0, "highest_filled_orbital": {"eV": 0.2, "percent_on_the_guest": 18}, "lowest_empty_orbital": {"eV": 2.58, "percent_on_the_guest": 0}}}}, "HSE06": {"moments_and_shares": "Hirshfeld's and Voronoi's, in our DFT code", "by_charge": {"+3": {"is_settled": false, "nearest_atoms_Å": {"Ti": [2.12, 2.23], "O": [2.41, 2.72]}, "largest_move_of_a_host_atom_Å": 2.25, "the_cell's_moment_μB": 0, "highest_filled_orbital": {"eV": -0.3, "percent_on_the_guest": 0}, "lowest_empty_orbital": {"eV": 1.58, "percent_on_the_guest": 0}}, "+2": {"nearest_atoms_Å": {"Ti": [2.1, 2.24], "O": [2.35, 2.69]}, "largest_move_of_a_host_atom_Å": 2.14, "the_cell's_moment_μB": 1, "moment_on_the_guest_μB": 0.0, "highest_filled_orbital": {"eV": -0.37, "percent_on_the_guest": 0}, "lowest_empty_orbital": {"eV": 1.74, "percent_on_the_guest": 0}}, "+1": {"nearest_atoms_Å": {"Ti": [2.09, 2.47], "O": [2.26, 2.62]}, "largest_move_of_a_host_atom_Å": 1.9, "the_cell's_moment_μB": 0, "highest_filled_orbital": {"eV": -0.05, "percent_on_the_guest": 0}, "lowest_empty_orbital": {"eV": 3.87, "percent_on_the_guest": 0}}, "-1": {"nearest_atoms_Å": {"Ti": [1.95], "O": [2.19, 2.19], "Ba": [2.39, 2.4]}, "largest_move_of_a_host_atom_Å": 0.73, "the_cell's_moment_μB": 0, "highest_filled_orbital": {"eV": -0.02, "percent_on_the_guest": 12}, "lowest_empty_orbital": {"eV": 3.81, "percent_on_the_guest": 0}}}}, "DD-RSH-CAM": {"moments_and_shares": "Hirshfeld's and Voronoi's, in our DFT code", "by_charge": {"+3": {"is_settled": false, "nearest_atoms_Å": {"Ti": [2.13, 2.23], "O": [2.41], "Ba": [2.72]}, "largest_move_of_a_host_atom_Å": 2.24, "the_cell's_moment_μB": 0, "highest_filled_orbital": {"eV": -0.32, "percent_on_the_guest": 0}, "lowest_empty_orbital": {"eV": 2.9, "percent_on_the_guest": 1}}, "+2": {"nearest_atoms_Å": {"Ti": [2.1, 2.25], "O": [2.36, 2.69]}, "largest_move_of_a_host_atom_Å": 2.15, "the_cell's_moment_μB": 1, "moment_on_the_guest_μB": 0.0, "highest_filled_orbital": {"eV": -0.36, "percent_on_the_guest": 0}, "lowest_empty_orbital": {"eV": 2.9, "percent_on_the_guest": 0}}, "+1": {"nearest_atoms_Å": {"Ti": [2.03, 2.57], "O": [2.28, 2.59]}, "largest_move_of_a_host_atom_Å": 1.87, "the_cell's_moment_μB": 0, "highest_filled_orbital": {"eV": -0.14, "percent_on_the_guest": 0}, "lowest_empty_orbital": {"eV": 4.86, "percent_on_the_guest": 0}}, "-1": {"nearest_atoms_Å": {"Ti": [1.9], "O": [2.18, 2.2], "Ba": [2.41]}, "largest_move_of_a_host_atom_Å": 0.73, "the_cell's_moment_μB": 0, "highest_filled_orbital": {"eV": -0.09, "percent_on_the_guest": 8}, "lowest_empty_orbital": {"eV": 4.8, "percent_on_the_guest": 0}}}}}, "structure": {"host": {"relaxed_in": "r²SCAN", "relaxed_by": "our DFT code", "cell": {"a": 3.972, "c": 4.113}, "sites": [["Ba", "1a", 0, 0, 0], ["Ti", "1b", 0.5, 0.5, 0.4818], ["O", "1b", 0.5, 0.5, 0.0394], ["O", "2c", 0.5, 0, 0.5223]], "starting_structure": "a measured one from the Crystallography Open Database"}, "defect_in_r²SCAN": {"supercell_vectors_Å": [[-3.972, -7.944, -4.113], [3.972, -7.944, 4.113], [-7.944, 3.972, 4.113]], "the_16_nearest_atoms_from_the_guest_by_charge_Å": {"+2": [["Ti", 2.08, -0.06, -0.32], ["Ti", -2.21, 0.03, 0.07], ["O", -1.46, -0.16, -1.79], ["O", 1.93, -0.01, 1.89], ["Ba", -0.01, 2.0, 1.83], ["Ba", -0.02, -2.02, 1.82], ["O", 1.92, -1.97, -0.19], ["O", -2.03, 1.89, -0.16], ["O", 1.93, 2.0, -0.21], ["O", -2.05, -0.04, 1.92], ["O", -2.03, -2.0, -0.16], ["O", 1.89, -0.01, -2.16], ["Ba", -0.02, 2.0, -2.33], ["Ba", 0.07, -2.12, -2.37], ["O", -2.44, 0.12, -2.65], ["O", -0.09, -0.04, 3.9]], "+1": [["Ti", 0.21, 0.06, -2.11], ["O", 1.73, 0.04, 1.43], ["Ti", 0.08, -0.02, 2.41], ["O", -1.79, 0.02, -1.94], ["Ba", -1.78, -1.98, 0.08], ["Ba", -1.78, 2.01, 0.09], ["O", 0.19, 1.97, -1.92], ["O", 0.2, -2.0, -1.93], ["O", -1.77, 0.04, 2.2], ["O", 2.16, 0.01, -1.88], ["Ba", 2.19, -2.03, 0.03], ["O", 0.18, -1.94, 2.28], ["Ba", 2.19, 2.09, 0.01], ["O", 0.2, 2.02, 2.27], ["O", 2.4, 0.01, 2.7], ["O", -3.75, 0.03, 0.22]], "-1": [["Ti", 0.03, 1.22, -1.51], ["O", 0.02, -0.96, -1.93], ["O", -0.01, 1.77, 1.25], ["Ba", -2.11, -0.8, 0.8], ["Ba", 2.12, -0.8, 0.79], ["O", 1.97, 1.19, -1.3], ["O", -1.97, 1.18, -1.31], ["O", 0.02, -2.72, 0.82], ["O", 0.02, -0.75, 2.84], ["Ti", 0.02, -2.69, -1.52], ["Ti", 0.0, 1.25, 2.88], ["O", 0.0, 3.12, -1.3], ["O", 0.01, 1.27, -3.36], ["O", -1.96, -2.75, -1.28], ["O", 1.99, -2.77, -1.28], ["O", 2.03, 1.2, 2.93]]}}}, "notes": {"on all the methods": ["By its imaginary polar vibration the perfect crystal would distort at 0 K, and these numbers are for the undistorted form.", "Charges from +3 to −1 were calculated, in a supercell of 60 atoms whose images lie 9.8 Å apart. There, at one mean-value k-point, away from Γ, VASP relaxed 71 defect structures with PBEsol, and then, with r²SCAN, the best at each charge that the defect held. A relaxation stops, often at its first step in the second functional, once it is predicted to gain under 4 meV more in the first or 8 meV in the second (16 after its first step), and that gain is counted. One that runs out of steps may have up to 50 meV left. The size correction (after Kumagai and Oba) uses a static permittivity taken as 21 to over 200 by axis. In our DFT code's perturbation theory with r²SCAN a polar vibration is imaginary, at 130i cm⁻¹, so the crystal has no static permittivity of its own, and that vibration is taken as real and very soft. Of the structures in PBEsol, 36 began from random places, at charges of +2, +1 and −1, and one of these came to no usable end. Where PBEsol left other forms near the best there, the lowest few were relaxed in r²SCAN too. Last, seven in PBEsol began from the best structure of a nearby charge. That stage, with its finds carried to nearby charges, lowered the first supercell's own state by 0.22 eV at +3 and 0.16 eV at +2. Since the first supercell's size can decide between close structures, one more of them, at a charge of −1, was relaxed in r²SCAN in a larger one too. No clearly lower state came of that.", "Only its likeliest places and some random ones were calculated, so a lower one may have been missed.", "A guest that takes a host atom's site, and leaves that atom between the others, can count as this defect too, but the search often misses such forms. The values aren't compared with those of the two as separate defects, which may cost less.", "Only the nearest neighbours are listed, so longer bonds may be left out.", "Every value leaves out spin–orbit coupling, which in r²SCAN hardly changes the host's gap.", "The host was relaxed with its symmetry kept. On a coarser k-mesh that both codes took, VASP's gap with the supercell's PAW files differs from our DFT code's in HSE06 by −0.095 eV (−2.9%), and in DD-RSH-CAM by −0.104 eV (−2.4%). The conduction-band bottom is set by our DFT code's gap, so depths below it from VASP's cells would change by as much against VASP's own.", "DD-RSH-CAM's share of exact exchange comes from the electronic permittivity in r²SCAN, and wasn't made self-consistent. Fitted to the screening in the random-phase approximation on r²SCAN's bands, its inverse range is 1.45 Å⁻¹.", "The search can still miss a lower structure. In 91 settled defects of a random sample, twelve further random starting structures at each charge that they held lowered the least energy at some Fermi level by over 0.1 eV in 11, in r²SCAN's first supercell. The median of those falls was 0.4 eV (17% of the gap), and the largest 1.9 eV. Counting unstable charges too, 27 of 424 states fell by over 0.1 eV. This record's values include no such further random structures.", "At a charge of +3 and +2, the stage with random starts replaced the search's earlier state, for a gain of under 0.5 eV. That earlier state didn't go on to any larger supercell or hybrid, where it could be the lower. ", "To scale any error here, 0.1 eV is 3% of this crystal's gap in HSE06. The tests and other runs of ours that the methods' notes cite mostly used earlier builds of the programs."], "on r²SCAN": ["Aligned by the mean electrostatic potential, HSE06's valence-band top lies 0.73 eV below r²SCAN's, and its conduction-band bottom 0.40 eV above r²SCAN's, whose gap is 2.18 eV with the supercell's settings. Unless it is said below, a deep level stays put while those edges move, so its depth changes by that edge's shift.", "With r²SCAN, VASP also relaxed the states that are stable or nearly so in a larger supercell, of 130 atoms whose images lie 12.6 Å apart, and corrected them likewise. That changed their energies by −0.02 eV at +2, −0.08 eV at +1, −0.04 eV at 0 and −0.02 eV at −1. The results include those changes, while the structures are the first cell's. Any other charge takes the change of the nearest one that was repeated. Counting from the valence-band top, the first cell alone gave (+2/+1) at 0.79 eV; (+1/−1) at 2.33 eV.", "The level (+1/−1) takes more than one electron at once (negative U), and there the charge 0 lies 0.61 eV higher.", "At a charge of −1, it has 1 Ti at 1.94 Å, 2 O at 2.16 Å and 2 Ba at 2.40 Å, and 2 O atoms have moved 0.7 Å away from it. At a charge of +1, it has 2 Ti at 2.12 to 2.41 Å, 1 O at 2.24 Å and 4 Ba at 2.66 to 3.03 Å, and one O atom has moved 1.9 Å away from it, and two O have formed a bond of 1.43 Å. At a charge of +2, with one unpaired electron and 66% of the atoms' spin on two O, it has 2 Ti at 2.10 to 2.22 Å, 1 O at 2.31 Å and 2 Ba at 2.72 Å, and one O atom has moved 2.1 Å away from it, and two O have formed a bond of 1.34 Å.", "From its element at 0 K, whatever else that would form, it costs 3.38 eV less.", "With the Fermi level at the valence-band top, the formation energy is 1.55 eV at a charge of +3. By these runs that charge is never stable, and in a larger cell the defect may not keep it.", "F₂ and O₂ are taken as no richer than at 1000 K and 1 bar, and all else is at 0 K.", "In such a compound of Ti, HSE06's gap may be too wide as well as too narrow, and the levels' depths err with it. The edges' error also passes into the formation energies of charged states, and of those with a shallow or localised carrier.", "The chemical potentials rest on energies at 0 K in r²SCAN, by our DFT code, of the elements, the host and any competing phases, each relaxed within its symmetry and searched for lower magnetic states in small cells. Those phases were picked from lists of known and predicted crystals by earlier calculations and learned potentials' estimates, so one may have been missed. Unmeasured cells that seem to be only the host with a little of the guest weren't counted.", "Between the charges +2 and +1 this F's Bader charge changes by only 0.01 e, so the carriers that make that difference probably lie mostly on the host's atoms.", "Between the charges +1 and −1 this F's Bader charge changes by only 0.05 e, so the carriers that make that difference probably lie mostly on the host's atoms.", "At a charge of +2 and +1 it has in effect taken one O's site in the first supercell, so the atom without a site is the host's."], "on HSE06": ["Our DFT code then relaxed the perfect cell and five of the defect's structures in HSE06, on the same lattice. The perfect cell's atoms moved by up to 0.03 Å, which gained 0.16 eV, and the defect's structures were given the same moves beforehand. The valence-band top and the gap of 3.35 eV are HSE06's by our DFT code for the crystal's own cell, whose atoms were relaxed likewise, but on a k-mesh and with its symmetry kept. That widened the gap by 0.04 eV.", "A charge of +3 isn't counted, since its last carriers may belong to the host, and stay near the defect only in so small a cell. But it may be a real state of the defect.", "At each structure's end our DFT code searched for a lower electronic state, with the net spin free. The atoms were held in that search, so it can miss a state that is lower only once they have moved. At a charge of +3 the state that counts is that search's, with opposed moments and no net spin, and lies 0.69 eV below the state with no net spin from which the search began, which is part of its gain on relaxing.", "With r²SCAN, VASP also relaxed the states that are stable or nearly so in a larger supercell, of 130 atoms whose images lie 12.6 Å apart, and corrected them likewise. That changed their energies by −0.02 eV at +2, −0.08 eV at +1, −0.04 eV at 0 and −0.02 eV at −1. HSE06 wasn't run in that cell, and its energies at those charges are given the same changes. Any other charge takes the change of the nearest one that was repeated.", "As the Fermi level rises through the gap, the defect's charge seems to go from +3 to +2, then +1, then −1. (+3/+2) isn't settled, and came out 0.36 eV above the valence-band top and 2.99 eV below the conduction-band bottom. (+2/+1) lies 0.71 eV above the valence-band top and 2.64 eV below the conduction-band bottom. (+1/−1) lies 2.34 eV above the valence-band top and 1.01 eV below the conduction-band bottom. It takes more than one electron at once (negative U), and there the charge 0 lies 0.78 eV higher.", "Counting from the valence-band top, the study from r²SCAN's energies, in HSE06's gap of 3.31 eV on r²SCAN's structure, has (+2/+1) at 0.73 eV; (+1/−1) at 2.35 eV.", "At a charge of −1, it has 1 Ti at 1.95 Å, 2 O at 2.19 Å and 2 Ba at 2.40 Å, and 2 O atoms have moved 0.7 Å away from it. At a charge of +1, it has 2 Ti at 2.09 to 2.47 Å, 1 O at 2.26 Å and 4 Ba at 2.65 to 3.04 Å, and one O atom has moved 1.9 Å away from it, and two O have formed a bond of 1.40 Å. At a charge of +2, with one unpaired electron and 83% of the atoms' spin on two O, it has 2 Ti at 2.10 to 2.24 Å, 1 O at 2.35 Å and 2 Ba at 2.71 Å, and one O atom has moved 2.1 Å away from it, and two O have formed a bond of 1.28 Å. At a charge of +3, it has 2 Ti at 2.12 to 2.23 Å, 1 O at 2.41 Å and 3 Ba at 2.73 to 3.05 Å, and one O atom has moved 2.2 Å away from it, and two O have formed a bond of 1.29 Å.", "The defect's own relaxation in HSE06 gained 1.09 eV at +3, 0.17 eV at +2, 0.11 eV at +1, 0.10 eV at 0 and 0.06 eV at −1.", "In such a compound of Ti, HSE06's gap may be too wide as well as too narrow, and the levels' depths err with it.", "The search can miss holes that are trapped on separate anions, and the hybrid was given a further start for them only where its notes say so, on one choice of atoms. So a state with several holes may lie lower than any here, by some tenths of an eV or more, which would move or add levels on the valence band's side.", "At a charge of +3, +2 and +1 it has in effect taken one O's site in the first supercell, so the atom without a site is the host's."], "on DD-RSH-CAM": ["Our DFT code then relaxed the perfect cell and five of the defect's structures in DD-RSH-CAM, on the same lattice. The perfect cell's atoms moved by up to 0.04 Å, which gained 0.24 eV, and the defect's structures were given the same moves beforehand. The valence-band top and the gap of 4.31 eV are DD-RSH-CAM's by our DFT code for the crystal's own cell, whose atoms were relaxed likewise, but on a k-mesh and with its symmetry kept. That widened the gap by 0.05 eV. DD-RSH-CAM's share of exact exchange falls from 100% at short range to 18% at long range, which is the inverse of the crystal's electronic permittivity, and is half way between at 0.3 Å. Where a band edge is made of d levels whose shell isn't full, DD-RSH-CAM's gap can be far too wide: by 1 to 3 eV in the monoxides from MnO to NiO (Liu et al., 2020, J. Phys.: Condens. Matter 32, 015502). In our tests it is 0.7 eV too wide in TiO₂, whose shell is empty, and in LiCoO₂, whose cobalt has no moment, it is 6.5 eV where HSE06 gives 4.2.", "A charge of +3 isn't counted, since its last carriers may belong to the host, and stay near the defect only in so small a cell. But it may be a real state of the defect.", "At each structure's end our DFT code searched for a lower electronic state, with the net spin free. The atoms were held in that search, so it can miss a state that is lower only once they have moved. At a charge of +3 the state that counts is that search's, with opposed moments and no net spin, and lies 1.32 eV below the state with no net spin from which the search began, which is part of its gain on relaxing.", "With r²SCAN, VASP also relaxed the states that are stable or nearly so in a larger supercell, of 130 atoms whose images lie 12.6 Å apart, and corrected them likewise. That changed their energies by −0.02 eV at +2, −0.08 eV at +1, −0.04 eV at 0 and −0.02 eV at −1. DD-RSH-CAM wasn't run in that cell, and its energies at those charges are given the same changes. Any other charge takes the change of the nearest one that was repeated.", "As the Fermi level rises through the gap, the defect's charge seems to go from +3 to +2, then +1, then −1. (+3/+2) isn't settled, and came out 1.09 eV above the valence-band top and 3.23 eV below the conduction-band bottom. (+2/+1) lies 1.31 eV above the valence-band top and 3.01 eV below the conduction-band bottom. (+1/−1) lies 2.90 eV above the valence-band top and 1.41 eV below the conduction-band bottom. It takes more than one electron at once (negative U), and there the charge 0 lies 0.68 eV higher.", "Counting from the valence-band top, the study from r²SCAN's energies, in HSE06's gap of 3.3 eV, has (+2/+1) at 0.73 eV; (+1/−1) at 2.35 eV. That puts (+2/+1) 2.57 eV and (+1/−1) 0.95 eV below HSE06's conduction-band bottom.", "At a charge of −1, it has 1 Ti at 1.90 Å, 2 O at 2.19 Å and 2 Ba at 2.41 Å, and 2 O atoms have moved 0.7 Å away from it. At a charge of +1, it has 2 Ti at 2.03 to 2.57 Å, 1 O at 2.28 Å and 3 Ba at 2.66 to 2.94 Å, and one O atom has moved 1.9 Å away from it, and two O have formed a bond of 1.40 Å. At a charge of +2, with one unpaired electron and 86% of the atoms' spin on two O, it has 2 Ti at 2.10 to 2.25 Å, 1 O at 2.36 Å and 2 Ba at 2.71 Å, and one O atom has moved 2.2 Å away from it, and two O have formed a bond of 1.27 Å. At a charge of +3, it has 2 Ti at 2.13 to 2.23 Å, 1 O at 2.41 Å and 3 Ba at 2.72 to 3.06 Å, and one O atom has moved 2.2 Å away from it, and two O have formed a bond of 1.27 Å.", "The defect's own relaxation in DD-RSH-CAM gained 1.96 eV at +3, 0.26 eV at +2, 0.18 eV at +1, 0.17 eV at 0 and 0.12 eV at −1.", "The search can miss holes that are trapped on separate anions, and the hybrid was given a further start for them only where its notes say so, on one choice of atoms. So a state with several holes may lie lower than any here, by some tenths of an eV or more, which would move or add levels on the valence band's side.", "At a charge of +3, +2 and +1 it has in effect taken one O's site in the first supercell, so the atom without a site is the host's."]}, "run_times": ["HSE06 single point, with a search for lower states, in our DFT code (60 atoms): 375 s on 8 vCPUs (Intel Xeon).", "HSE06 relaxation, with a search for lower states, in our DFT code, 6 runs (60 to 61 atoms): 280 to 1,933 s each on 8 vCPUs (AMD EPYC, Intel Xeon).", "HSE06 band edges of the host in our DFT code (5 atoms): 8 s on 16 vCPUs (AMD EPYC).", "HSE06 relaxation of the host's own cell in our DFT code (5 atoms): 14 s on 8 vCPUs (AMD EPYC).", "HSE06 band edges of the host in our DFT code (5 atoms): 40 s on 8 vCPUs (Intel Xeon).", "DD-RSH-CAM single point, with a search for lower states, in our DFT code (60 atoms): 703 s on 8 vCPUs (Intel Xeon).", "DD-RSH-CAM relaxation, with a search for lower states, in our DFT code, 6 runs (60 to 61 atoms): 461 to 11,844 s each on 8 vCPUs (AMD EPYC, Intel Xeon).", "DD-RSH-CAM band edges of the host in our DFT code (5 atoms): 9 s on 16 vCPUs (AMD EPYC).", "DD-RSH-CAM relaxation of the host's own cell in our DFT code (5 atoms): 21 s on 8 vCPUs (AMD EPYC).", "DD-RSH-CAM band edges of the host in our DFT code (5 atoms): 21 s on 8 vCPUs (AMD EPYC).", "HSE06 single point of a reference in our DFT code (2 atoms): 5 s on 8 vCPUs (AMD EPYC).", "r²SCAN single point, with a search for lower states, in our DFT code, 4 runs (60 to 61 atoms): 32 to 76 s each on 8 vCPUs (AMD EPYC, Intel Xeon).", "r²SCAN single point of a reference in our DFT code (2 atoms): 5 s on 8 vCPUs (AMD EPYC).", "G₀W₀ of the host in our DFT code (5 atoms): 34 s on 16 vCPUs (Intel Xeon).", "G₀W₀ of a doped supercell in our DFT code (61 atoms): 503 s on 16 vCPUs (Intel Xeon)."]}